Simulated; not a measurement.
{"film": "amorphous Ga₂O₃", "defect": "one added H", "method": "Plane-wave PAW DFT in VASP 6.6.1, with the potentials In_d, Ga_d_GW, Zn, O and H, at 450 eV, in a periodic amorphous cell of about 72 metal atoms, made self-consistent at the one k-point (¼, ¼, ¼). Each run begins with a rough one in PBEsol, which in a charged cell gives a BRMIX warning, as it starts from neutral atoms. Every run is a single point at a structure that r²SCAN relaxed in our DFT code, in a cell that a learned potential had quenched. A defect's structure is a minimum from a search about one site. It needn't be the lowest there, nor its charge the stable one. The cell has one defect for about 100 O, and a uniform background cancels any charge. Its O are matched to the perfect film's by the least movement, which also names any vacant site, and a distance from the defect is from the nearest of that site and its H. r²SCAN and LAK are meta-GGAs, and HSE06 is a screened hybrid. A shift is a core electron's binding energy, as XPS sees it, less its element's mean in the perfect cell. An initial-state shift has no hole, and is that of the depth of r²SCAN's 1s level, for the metals too. A shift with the hole comes from the cost in total energy of taking an electron from one atom's O 1s, In 3d, Ga 2p or Zn 2p shell and out of the cell, while the valence electrons relax, without spin, and the atoms and the other core electrons are held. That cost less the 1s level's depth is set against its mean over eight O, or two atoms of that metal, drawn at random from the perfect cell, and the difference is added to the initial-state shift. A defect's cell is aligned with the perfect one on the levels of the half of the atoms that lie furthest from the defect. The atoms described are any hydroxyl's O, the nearest metal to any H on metal and, where electrons are trapped, the nearby metal or pair of metals whose spheres gain most s electrons in r²SCAN. Beside an H, those must also match the metals that hold the electrons in our DFT code. If that leaves no O or no metal, the most changed one is added, which is that within 4 Å whose 1s level the defect moves most, up or down. In, Ga and Zn count as bonded to O within 2.65, 2.35 and 2.5 Å, and to H within 2.45, 2.2 and 2.25, and H to O within 1.3.", "film's_making": "The film is modelled by 8 cubic, periodic and stoichiometric cells of 180 atoms, with no surface and no hydrogen of their own. A learned potential cooled each from a melt, at 10 K/ps from 1,900 to 700 K, at no pressure. r²SCAN relaxed the cells to zero pressure, though a cube keeps a shear stress of about 1 GPa, and aged them: it put a vacancy (neutral, and +2) or a proton at each O, or a hydride beside each metal atom, relaxed, undid that and relaxed again, and kept any form that was over 0.04 eV lower with no O–O or metal–metal bond. A wider search can still find lower ones. A sputtered or ALD film isn't made so, and its structure may differ.", "known_errors": "An initial-state shift can have the wrong sign beside a defect: in our first 450 or so defects, r²SCAN's hole added 0.4 to 1.0 eV at a hydroxyl, and took 0.3 to 1.0 eV from a metal with trapped electrons, 0.2 ± 0.1 from a hydride's metal and 0.1 ± 0.2 from an O beside a vacancy. Beside a charged defect that was alone, with no free carriers, the shifts would be roughly 0.2 eV higher for each positive charge and lower for each negative one, which can be 100% of them, and that isn't added. The few drawn atoms leave the zero of the shifts with a hole unsure by about 0.04 eV, or 8% of a shift of 0.5 eV. In five defects' cells, a cutoff of 600 eV or four k-points moved r²SCAN's shifts by at most 0.01 eV, or 2% of their mean size. Between gases, such shifts were within about 5% of those of PySCF with all electrons, though each metal had only two or three gases. No larger cell was tried, and no second code has repeated a film.", "lab_check": "Against hydroxyls' measured O 1s shifts in eight crystalline hydroxides and oxyhydroxides, r²SCAN's were 14% (0.16 eV) off on average, mostly too small, which passes our bar of 25%. LAK's and HSE06's were 12% off. In amorphous InGaZnO₄, ZnGa₂O₄ and ZnAl₂O₄, seven separations of O 1s from a metal's line, less the same in that metal's own oxide, were 92% (0.23 eV) off in r²SCAN, which misses that bar, though the sources themselves scatter by 0.1 to 0.3 eV. The shifts of metal–metal bonds in GaSe and InSe had the right sign and were 33% too small, but are too few for a test. No shift at a vacancy or a hydride was checked.", "series": "XPS shifts: added H atoms in amorphous Ga₂O₃", "cell": {"name": "cell 4, site 104", "atoms_with_no_defect": "Ga72 O108", "side_Å": 12.82, "film's_density_g/cm³": 5.26}, "charge": "−1", "hydrogen_is": "H on metal", "atoms_within_4_Å_of_the_defect_or_described_below,_by_their_numbers_in_this_cell,_xyz_in_Å": "H 180: 0.00 0.00 0.00; Ga 56: -1.48 -0.50 0.27; Ga 32: 0.70 -1.86 -0.53; O 156: 0.05 1.19 2.19; O 148: -0.85 -1.68 -1.68; O 86: 1.31 2.18 -0.44; O 99: -1.00 -2.34 0.64; O 104: 1.94 -0.87 -1.56; Ga 65: 2.39 0.88 -1.16; Ga 35: 1.57 1.90 1.41; O 155: 2.65 0.49 0.89; O 134: -2.35 0.30 1.69; O 160: -2.89 0.06 -0.90; O 117: 1.66 -2.31 1.11; O 157: -1.00 0.69 -2.90; Ga 46: -1.67 1.96 2.39; Ga 63: -2.63 1.20 -2.29; Ga 64: 0.55 0.04 3.65; Ga 54: 3.14 -1.17 1.60; O 92: -0.41 -1.53 3.40; Ga 18: -0.80 -1.14 -3.49; Ga 48: 0.20 -2.95 2.33; Ga 25: -1.77 -3.24 -0.95; O 97: -2.19 3.08 0.98; O 94: 1.18 -3.62 -1.10; O 159: 2.03 1.49 -3.06; Ga 71: 0.26 1.90 -3.48", "about_this_form": ["This form came from a search for H on metal, which usually isn't the lowest at this charge: in r²SCAN a hydroxyl beside a metal–metal bond is often lower."], "atoms": [{"line": "O 1s of atom 148", "is": "the most changed O within 4 Å", "neighbours_(and_how_many_O_each_metal_has)": "Ga at 1.88 Å (5 O), Ga at 1.94 Å (5 O), Ga at 1.96 Å (5 O)", "from_the_defect_Å": 2.52, "in_the_perfect_film": "Ga at 1.91 Å (5 O), Ga at 1.94 Å (5 O), Ga at 1.96 Å (5 O)", "moved_from_there_Å": 0.49, "initial-state_shift_in_r²SCAN_eV": -0.67, "of_which_the_change_from_the_perfect_film_eV": -0.58, "shift_with_the_hole_eV": {"r²SCAN": -0.72, "LAK": -0.75, "HSE06": -0.73}}, {"line": "Ga 2p of atom 56", "is": "the nearest metal to an H on metal", "neighbours": "O at 1.85, 1.91 and 1.94 Å; H at 1.58 Å; nearest metal Ga at 2.69 Å", "from_the_defect_Å": 1.58, "in_the_perfect_film": "O at 1.88, 1.91, 1.94, 1.95 and 2.06 Å; nearest metal Ga at 2.71 Å", "moved_from_there_Å": 0.74, "initial-state_shift_in_r²SCAN_eV": 0.08, "of_which_the_change_from_the_perfect_film_eV": -0.03, "shift_with_the_hole_eV": {"r²SCAN": -0.05, "LAK": -0.08, "HSE06": -0.08}}], "other_atoms_within_4_Å": {"columns": "the atom (and its neighbours), its distance from the defect in Å, its initial-state shift in r²SCAN, and the change in that from the perfect film, in eV", "rows": ["Ga 32 (5 O and 1 H, was 5 O) 2.06 0.05 -0.17", "O 156 (Ga3) 2.49 -0.31 -0.26", "O 86 (Ga3) 2.58 -0.23 -0.24", "O 99 (Ga4) 2.63 -0.17 -0.20", "O 104 (Ga3) 2.63 0.36 -0.30", "Ga 65 (5 O) 2.80 0.05 -0.24", "Ga 35 (4 O) 2.84 -0.14 -0.10", "O 155 (Ga3) 2.84 -0.48 -0.07", "O 134 (Ga3) 2.91 -0.49 -0.08", "O 160 (Ga3) 3.02 0.23 0.15", "O 117 (Ga4) 3.06 0.22 -0.08", "O 157 (Ga3) 3.15 -0.09 0.03", "Ga 46 (5 O) 3.51 -0.29 -0.10", "Ga 63 (4 O) 3.69 -0.10 0.21", "Ga 64 (5 O) 3.70 -0.29 -0.13", "Ga 54 (5 O) 3.72 -0.05 -0.11", "O 92 (Ga3) 3.75 -0.55 0.04", "Ga 18 (5 O) 3.75 -0.52 -0.29", "Ga 48 (6 O) 3.77 -0.45 0.05", "Ga 25 (5 O, was 4 O) 3.82 -0.14 -0.37", "O 97 (Ga3) 3.90 -0.39 -0.04", "O 94 (Ga3) 3.96 -0.22 -0.30", "O 159 (Ga3) 3.97 0.03 -0.41", "Ga 71 (4 O) 3.98 -0.08 -0.09"]}, "initial-state_shifts_in_r²SCAN_of_the_cell's_108_O": {"mean_change_from_the_perfect_film_of_the_14_within_4_Å_eV": -0.17, "greatest_eV": {"here": 0.77, "at_the_same_sites_in_the_perfect_film": 0.87}, "number_over_+0.8_eV": {"here": 0, "at_the_same_sites_in_the_perfect_film": 2}}, "rough_addition_to_the_shifts_beside_the_defect_if_it_were_alone,_with_no_background_or_free_carriers,_as_a_point_charge_in_the_film's_calculated_static_permittivity_eV": -0.23, "mean_seconds_for_one_hole_on_16_vCPUs,_with_the_last_two_starting_from_r²SCAN's_orbitals": {"the start in PBEsol": 256, "r²SCAN": 338, "LAK": 354, "HSE06": 2216}, "run_times": ["r²SCAN ground state, with core levels and field gradients, in VASP, 2 runs (180 to 181 atoms): 483 to 662 s each on 16 vCPUs (AMD EPYC, Intel Xeon).", "single points with a core hole in r²SCAN, then LAK, then HSE06, in VASP, 2 runs (181 atoms): 2,667 to 3,663 s each on 16 vCPUs (AMD EPYC, Intel Xeon).", "LAK ground state, with core levels and field gradients, in VASP (181 atoms): 847 s on 16 vCPUs (AMD EPYC).", "HSE06 ground state, with core levels and field gradients, in VASP (181 atoms): 3,415 s on 16 vCPUs (AMD EPYC)."]}